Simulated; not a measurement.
{"formula": "AgZnPO4", "space_group": "P2_1/c", "property": "lattice thermal conductivity", "of": {"temperature_K": 600}, "method": {"name": "the phonons' Boltzmann equation with three-phonon, four-phonon and isotope scattering, and wave-like tunnelling between branches, on forces from r²SCAN", "program": "The DFT code, phono3py 4.13 and FourPhonon 1.3, with our own scripts for the force constants", "known_error": "In our tests near 300 K, some in PBEsol, crystals that were too anharmonic for this method or had imaginary modes came out at 0.3 to 4 times the measured value."}, "notes": ["Wavevectors q are in the reciprocal axes of the conventional cell.", "The remaining notes are on the crystal's structure and ground state.", "r²SCAN puts Cu's and Ag's filled d levels too high, so such a compound's gap is typically 0.8 to 1.5 eV too narrow, and can close."], "caution": "Some of these results are doubtful; see the notes after them.", "structure": {"cell": {"a": 5.119, "b": 10.447, "c": 8.871, "beta": 124.08}, "sites": [["Ag", "4e", 0.1705, 0.1058, 0.4843], ["Zn", "4e", 0.3429, 0.6579, 0.5262], ["P", "4e", 0.3853, 0.1059, 0.2066], ["O", "4e", 0.0709, 0.1221, 0.1905], ["O", "4e", 0.3509, 0.671, 0.1155], ["O", "4e", 0.351, 0.1645, 0.0377], ["O", "4e", 0.4771, 0.5371, 0.7237]], "relaxed_in": "r²SCAN", "starting_structure": "a measured one from the Crystallography Open Database"}, "values": {"conductivity_W_per_m_K": null}, "ground_state": {"method": "r²SCAN", "program": "dft", "energy_above_hull_meV_per_atom": 0, "magnetic_order": "none"}, "notes_on_the_results": {"notes": ["The conductivity isn't settled, since the calculation gives its phonons a mean width of 15.6% of their frequencies, counting none as over 100%, which is too wide for the method, whose limit is 8%. That width may be the method's error, since the crystal has stiff bonds, with phonons up to 1106 cm⁻¹, and where such bonds swing, as in a molecular ion, this method can overstate four-phonon scattering. Without four-phonon scattering, whose calculated rates are unsure once they are so high, the mean width would be 7.2%. The fitted force constants give no imaginary phonon.", "The solution itself came to 0.71 W/(m K), as a mean over directions. That and the figures below may be far off, and count as no values. In our tests, crystals that were too anharmonic mostly came out at 0.4 to 0.9 times their measured conductivities, but CuI at 4 times. The force constants were fitted to the forces in 70 randomly displaced supercells, with Born charges found by perturbation theory with r²SCAN.", "By direction, the solution came to 0.68 W/(m K) along a, 0.72 along b and 0.74 along c, and its principal values are 0.66, 0.72 and 0.75. The lowest lies 6° from the normal to b and c.", "The heat capacity is 2.62 MJ/(m³ K). In displacements as large as classical thermal motion's, the cubic forces are 21% of the harmonic ones. The strongest bonds set that figure, which says little of a loosely held atom. Over all the modes, most of which carry little heat, the phonons' widths are on average 15.6% of their frequencies, and would be 7.2% without four-phonon scattering. Four-phonon collisions make 39% of the scattering of those that carry the heat.", "Half of the heat is carried by phonons below 34 cm⁻¹, and nine tenths below 187, in a spectrum that reaches 1106 and whose widest gap runs from 651 to 957. Half is carried by free paths of over 3.1 nm, in modes that hold 0.58% of the heat capacity. Half is carried by phonons that are faster than 1.7 km/s, and half by those that live longer than 1.5 ps. These medians follow whichever modes still carry the heat, so more scattering can raise them.", "By frequency, in steps of 100 cm⁻¹ from zero, the shares of the heat are 81, 9, 2, 2, 0 and 1%, with 4% above 600. By branch, counted from the lowest at each wavevector, the first 6 carry 20, 35, 8, 6, 1 and 1%, and the other 78 together 30%.", "These are the 8 modes with the largest shares of the heat on this mesh of 225 wavevectors, each with its number of equivalent wavevectors, its frequency, speed and lifetime, and their joint share: branch 2 at q = (1/9, 1/5, −1/5), ×4, 23 cm⁻¹, 2.1 km/s, 7.1 ps, 4.7%; branch 2 at q = (0, 1/5, 0), ×2, 15 cm⁻¹, 2.4 km/s, 11 ps, 4.3%; branch 2 at q = (1/9, 0, −1/5), ×2, 15 cm⁻¹, 2.3 km/s, 7.8 ps, 3.7%; branch 2 at q = (0, 1/5, 1/5), ×4, 22 cm⁻¹, 2.1 km/s, 5.1 ps, 3.4%; branch 2 at q = (1/9, 1/5, 0), ×4, 22 cm⁻¹, 2.1 km/s, 5.0 ps, 3.2%; branch 2 at q = (1/9, 0, 0), ×2, 18 cm⁻¹, 2.0 km/s, 7.5 ps, 2.6%; branch 1 at q = (0, 1/5, 0), ×2, 11 cm⁻¹, 1.7 km/s, 9.2 ps, 1.8%; branch 3 at q = (0, 1/5, 0), ×2, 29 cm⁻¹, 3.6 km/s, 1.9 ps, 1.7%. The modes nearest Γ also stand for the longer waves that the mesh misses, so their shares, and those of the lowest frequencies, depend on the mesh. The four-phonon rates are sampled at random, so the lifetime and share of a mode that is scattered mostly that way can be far off.", "It would be 24% higher without four-phonon scattering, the same with one isotope of each element, and the same by relaxation times. Tunnelling between modes gives 71% of it, or 0.51 W/(m K), which is left out of the shares of the heat above. Our own correction for the longest sound waves, which phono3py's mesh samples poorly, gives 5% of the conductivity. In grains of 100 nm, whose walls scatter every phonon, it is 0.70 W/(m K), or 99% as much. That includes 0.51 W/(m K) of tunnelling, which was calculated again with the walls' scattering added to the modes' widths. Of the heat in those grains, tunnelling aside, half is carried below 35 cm⁻¹ and nine tenths below 197, and the lowest three branches carry 60%. With tunnelling, the conductivity within such a grain is 0.67 W/(m K) along a, 0.71 along b and 0.73 along c. Tunnelling isn't calculated again for the mean values without four-phonon scattering and with one isotope of each element, but is held at 0.51 W/(m K).", "By the fitted force constants, the lowest optical mode at Γ is 36 cm⁻¹, with 74% of its kinetic energy on Ag and 11% on O; and the lowest mode of the waves that double the cell, at q = (0, 1/2, 0), is 26 cm⁻¹, moving the atoms mostly along a, with 49% of its kinetic energy on Ag, 21% on O and 21% on Zn. Under 40 cm⁻¹ the fit can be off by tens of cm⁻¹, and can hide a weak instability. A mode can be low because its atoms are heavy, so these shares needn't show which atom is held most loosely.", "At 600 K its phonons are strongly damped. Heat then also shifts their frequencies, which is left out, and can change the value by a third or more. The widths and the four-phonon share may be too high, and the conductivity too low, since the crystal has stiff bonds, with phonons up to 1106 cm⁻¹, and where such bonds swing, as in a molecular ion, this method can overstate four-phonon scattering.", "A separate calculation of its harmonic spectrum, by frozen waves, found no imaginary mode at its own wavevectors.", "The remaining notes are on the crystal's structure and ground state.", "An estimate puts this formula's other structure higher. It rests on a stored DFT result in the DFT code's r²SCAN+rVV10, shifted by a fit to the scale of the DFT code's r²SCAN. Only the shift depends on a structure that a learned potential relaxed."]}, "run_times": {"this_property": ["Drawing of randomly displaced supercells: 4 s on 4 vCPUs (AMD EPYC).", "r²SCAN single point, 74 runs: from 9 s (84 atoms, 3 k-points) to 45 s (140 atoms, 4 k-points) on 16 vCPUs, summing to 23 min.", "r²SCAN DFPT permittivity and Born charges with their ground state (28 atoms, 54 k-points, further k-points of its own for the field's response): 83 s on 16 vCPUs (AMD EPYC).", "phono3py and FourPhonon, phonon Boltzmann transport with three-phonon scattering and randomly sampled four-phonon processes, after a fit of force constants to given forces (28 atoms, 225 three-phonon q-points): 9.6 min on 16 vCPUs (AMD EPYC).", "Together these used 9.0 vCPU-hours."]}}